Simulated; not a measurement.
{"formula": "KIO3", "space_group": "R3", "property": "piezoelectric response", "method": {"name": "r²SCAN, from the Berry phases and stresses of strained cells, the Born charges and the vibrations at Γ, at 0 K", "program": "dft", "known_error": "In our tests of r²SCAN on three crystals like wurtzite, d₃₃ was 2 to 20% from the measured one, and a soft crystal's coefficients, or those whose electrons' and atoms' parts largely cancel, can be much further off."}, "notes": ["The values leave out spin–orbit coupling.", "The remaining notes are on the crystal's structure and ground state.", "The gap in r²SCAN is typically 20 to 30% too narrow, by our tests.", "With spin–orbit coupling a gap in r²SCAN is usually too narrow, so it needn't be nearer the real one than the gap without."], "caution": "Some of these results are doubtful; see the notes after them.", "structure": {"cell": {"a": 12.571, "c": 7.798}, "sites": [["K", "3a", 0, 0, 0], ["K", "9b", 0.0098, 0.5204, 0.0014], ["I", "3a", 0, 0, 0.5081], ["I", "9b", 0.157, 0.334, 0.8366], ["O", "9b", 0.0364, 0.8944, 0.6172], ["O", "9b", 0.0484, 0.7749, 0.9861], ["O", "9b", 0.0839, 0.4157, 0.5743], ["O", "9b", 0.1844, 0.0585, 0.2701]], "relaxed_in": "r²SCAN", "starting_structure": "a calculated one from the Materials Project"}, "values": {"largest_longitudinal_e_C_per_m2": null, "largest_longitudinal_d_pC_per_N": null, "largest_shear_d_pC_per_N": null, "size_of_hydrostatic_d_pC_per_N": null, "largest_longitudinal_g_mV_m_per_N": null, "largest_thickness_coupling_k2_percent": null, "largest_shear_thickness_coupling_k2_percent": null, "largest_clamped_film_e31f_C_per_m2": null, "largest_harvesting_figure_GPa": null, "e_C_per_m2": null, "d_pC_per_N": null}, "ground_state": {"method": "r²SCAN", "program": "dft", "energy_above_hull_meV_per_atom": 0, "magnetic_order": "none"}, "notes_on_the_results": {"notes": ["No reliable coefficients were found. The lowest vibration at Γ has a frequency of 15i cm⁻¹, which is within its error of zero, so the calculation can't tell whether the crystal would distort. That vibration's kinetic energy is 64% O, 25% K and 11% I."]}, "run_times": {"this_property": ["r²SCAN DFPT Γ-point phonons, permittivity and Born charges with their ground state (20 atoms, 3×3×3 k-mesh, further k-points of its own for the field's response): 78 s on 16 vCPUs (Intel Xeon)."]}}